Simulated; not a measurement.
{"formula": "BaCrO4", "space_group": "Pnma", "property": "infrared spectrum", "method": {"name": "r²SCAN, from the harmonic vibrations at Γ and the Born charges", "program": "dft", "known_error": "In our tests of r²SCAN on 200 measured infrared and Raman lines of 41 crystals, half of the frequencies were within 1.6% and nine in ten within 7%, soft ones worst, but no intensity was compared with a measurement."}, "notes": ["By symmetry, the optical modes are 11Ag + 7B1g + 11B2g + 7B3g, seen in Raman spectra alone; 10B1u + 6B2u + 10B3u, seen in infrared spectra alone; and 7Au, seen in neither.", "Only a few kinds of bond are examined in naming a mode's motion, so it may also stretch others.", "The lines are at their harmonic, transverse frequencies, and a negative one is imaginary. Stability away from Γ wasn't calculated. Intensities are areas, averaged over directions and for a mole of the formula as it's written. A relative one has the largest as 100, and is null where symmetry forbids the line. Brackets give the direction of the field that is absorbed. Only the main shares of the kinetic energy are given.", "The remaining notes are on the crystal's structure and ground state.", "In a chromate or an alkali metal's vanadate, the gap in r²SCAN can be too wide, as four were by 15 to 23% in our tests."], "caution": "Some of these results are doubtful; see the notes after them.", "structure": {"cell": {"a": 9.104, "b": 5.534, "c": 7.335}, "sites": [["Ba", "4c", 0.1836, 0.25, 0.1558], ["Cr", "4c", 0.058, 0.25, 0.6938], ["O", "4c", 0.1824, 0.25, 0.5335], ["O", "4c", 0.3908, 0.25, 0.8858], ["O", "8d", 0.0815, 0.0092, 0.8222]], "relaxed_in": "r²SCAN", "starting_structure": "a calculated one from the Materials Project"}, "values": {"infrared_active_lines": 26, "strongest_line_cm-1": null, "as_calculated_for_the_unstable_structure": {"strongest_line_cm-1": 889, "its_intensity_km_per_mol": 845, "total_intensity_km_per_mol": 2989, "highest_polar_longitudinal_frequency_cm-1": 1015, "lines": [{"frequency_cm-1": -35, "symmetry": "B2u (∥ b)", "relative_intensity": 7, "raman_active": false, "kinetic_energy": "O 66%, Ba 24%"}, {"frequency_cm-1": 28, "symmetry": "B3g", "relative_intensity": null, "raman_active": true, "kinetic_energy": "Ba 79%, O 21%"}, {"frequency_cm-1": 36, "symmetry": "Au", "relative_intensity": null, "raman_active": false, "kinetic_energy": "O 50%, Ba 38%"}, {"frequency_cm-1": 43, "symmetry": "Ag", "relative_intensity": null, "raman_active": true, "kinetic_energy": "O 67%, Cr 17%, Ba 16%"}, {"frequency_cm-1": 48, "symmetry": "B1g", "relative_intensity": null, "raman_active": true, "kinetic_energy": "Ba 85%"}, {"frequency_cm-1": 56, "symmetry": "Au", "relative_intensity": null, "raman_active": false, "kinetic_energy": "Ba 55%, O 34%"}, {"frequency_cm-1": 67, "symmetry": "Ag", "relative_intensity": null, "raman_active": true, "kinetic_energy": "Ba 86%"}, {"frequency_cm-1": 70, "symmetry": "B2g", "relative_intensity": null, "raman_active": true, "kinetic_energy": "Ba 74%"}, {"frequency_cm-1": 73, "symmetry": "B3u (∥ a)", "relative_intensity": 3, "raman_active": false, "kinetic_energy": "Ba 52%, O 45%"}, {"frequency_cm-1": 95, "symmetry": "Ag", "relative_intensity": null, "raman_active": true, "kinetic_energy": "Ba 84%"}, {"frequency_cm-1": 98, "symmetry": "B3u (∥ a)", "relative_intensity": 2, "raman_active": false, "kinetic_energy": "O 39%, Ba 37%, Cr 24%"}, {"frequency_cm-1": 102, "symmetry": "B1u (∥ c)", "relative_intensity": 1, "raman_active": false, "kinetic_energy": "Ba 86%"}, {"frequency_cm-1": 109, "symmetry": "B1u (∥ c)", "relative_intensity": 6, "raman_active": false, "kinetic_energy": "O 48%, Ba 35%, Cr 17%"}, {"frequency_cm-1": 109, "symmetry": "B3g", "relative_intensity": null, "raman_active": true, "kinetic_energy": "O 67%, Cr 17%, Ba 16%"}, {"frequency_cm-1": 109, "symmetry": "B2g", "relative_intensity": null, "raman_active": true, "kinetic_energy": "O 71%, Cr 28%"}, {"frequency_cm-1": 115, "symmetry": "B1g", "relative_intensity": null, "raman_active": true, "kinetic_energy": "O 87%", "motion": "turns CrO₄ groups"}, {"frequency_cm-1": 121, "symmetry": "Au", "relative_intensity": null, "raman_active": false, "kinetic_energy": "O 84%, Cr 16%", "motion": "turns CrO₄ groups"}, {"frequency_cm-1": 122, "symmetry": "B3g", "relative_intensity": null, "raman_active": true, "kinetic_energy": "O 73%, Cr 25%", "motion": "shifts CrO₄ groups"}, {"frequency_cm-1": 123, "symmetry": "B1g", "relative_intensity": null, "raman_active": true, "kinetic_energy": "O 63%, Cr 26%", "motion": "shifts CrO₄ groups"}, {"frequency_cm-1": 125, "symmetry": "B3u (∥ a)", "relative_intensity": 3, "raman_active": false, "kinetic_energy": "O 41%, Cr 30%, Ba 29%", "motion": "shifts CrO₄ groups"}, {"frequency_cm-1": 126, "symmetry": "B2u (∥ b)", "relative_intensity": 8, "raman_active": false, "kinetic_energy": "O 70%, Ba 21%", "motion": "turns CrO₄ groups"}, {"frequency_cm-1": 133, "symmetry": "B2g", "relative_intensity": null, "raman_active": true, "kinetic_energy": "Ba 82%"}, {"frequency_cm-1": 135, "symmetry": "Ag", "relative_intensity": null, "raman_active": true, "kinetic_energy": "O 52%, Cr 46%", "motion": "shifts CrO₄ groups"}, {"frequency_cm-1": 142, "symmetry": "B1u (∥ c)", "relative_intensity": 10, "raman_active": false, "kinetic_energy": "O 47%, Cr 29%, Ba 24%", "motion": "shifts CrO₄ groups"}, {"frequency_cm-1": 145, "symmetry": "B2g", "relative_intensity": null, "raman_active": true, "kinetic_energy": "Ba 43%, O 34%, Cr 24%", "motion": "shifts CrO₄ groups"}, {"frequency_cm-1": 145, "symmetry": "B3g", "relative_intensity": null, "raman_active": true, "kinetic_energy": "O 93%", "motion": "turns CrO₄ groups"}, {"frequency_cm-1": 159, "symmetry": "Au", "relative_intensity": null, "raman_active": false, "kinetic_energy": "O 92%", "motion": "turns CrO₄ groups"}, {"frequency_cm-1": 161, "symmetry": "B1g", "relative_intensity": null, "raman_active": true, "kinetic_energy": "O 94%", "motion": "turns CrO₄ groups"}, {"frequency_cm-1": 167, "symmetry": "B3u (∥ a)", "relative_intensity": 11, "raman_active": false, "kinetic_energy": "O 61%, Ba 27%"}, {"frequency_cm-1": 175, "symmetry": "Ag", "relative_intensity": null, "raman_active": true, "kinetic_energy": "O 65%, Cr 23%"}, {"frequency_cm-1": 175, "symmetry": "B2g", "relative_intensity": null, "raman_active": true, "kinetic_energy": "O 77%, Cr 22%"}, {"frequency_cm-1": 188, "symmetry": "B2u (∥ b)", "relative_intensity": 1, "raman_active": false, "kinetic_energy": "O 98%", "motion": "turns CrO₄ groups"}, {"frequency_cm-1": 191, "symmetry": "B1u (∥ c)", "relative_intensity": 0, "raman_active": false, "kinetic_energy": "O 76%, Cr 23%"}, {"frequency_cm-1": 346, "symmetry": "B1u (∥ c)", "relative_intensity": 0, "raman_active": false, "kinetic_energy": "O 95%", "motion": "bends CrO₄ groups"}, {"frequency_cm-1": 358, "symmetry": "B2g", "relative_intensity": null, "raman_active": true, "kinetic_energy": "O 96%", "motion": "bends CrO₄ groups"}, {"frequency_cm-1": 359, "symmetry": "Ag", "relative_intensity": null, "raman_active": true, "kinetic_energy": "O 99%", "motion": "bends CrO₄ groups"}, {"frequency_cm-1": 368, "symmetry": "B1g", "relative_intensity": null, "raman_active": true, "kinetic_energy": "O 100%", "motion": "bends CrO₄ groups"}, {"frequency_cm-1": 368, "symmetry": "B3g", "relative_intensity": null, "raman_active": true, "kinetic_energy": "O 100%", "motion": "bends CrO₄ groups"}, {"frequency_cm-1": 371, "symmetry": "B2u (∥ b)", "relative_intensity": 0, "raman_active": false, "kinetic_energy": "O 100%", "motion": "bends CrO₄ groups"}, {"frequency_cm-1": 374, "symmetry": "B3u (∥ a)", "relative_intensity": 0, "raman_active": false, "kinetic_energy": "O 97%", "motion": "bends CrO₄ groups"}, {"frequency_cm-1": 380, "symmetry": "Au", "relative_intensity": null, "raman_active": false, "kinetic_energy": "O 90%", "motion": "bends CrO₄ groups"}, {"frequency_cm-1": 386, "symmetry": "Au", "relative_intensity": null, "raman_active": false, "kinetic_energy": "O 85%", "motion": "bends CrO₄ groups"}, {"frequency_cm-1": 390, "symmetry": "B2u (∥ b)", "relative_intensity": 1, "raman_active": false, "kinetic_energy": "O 75%, Cr 25%", "motion": "bends CrO₄ groups"}, {"frequency_cm-1": 401, "symmetry": "B1u (∥ c)", "relative_intensity": 2, "raman_active": false, "kinetic_energy": "O 83%, Cr 17%", "motion": "bends CrO₄ groups"}, {"frequency_cm-1": 408, "symmetry": "B2g", "relative_intensity": null, "raman_active": true, "kinetic_energy": "O 81%, Cr 19%", "motion": "bends CrO₄ groups"}, {"frequency_cm-1": 412, "symmetry": "B1g", "relative_intensity": null, "raman_active": true, "kinetic_energy": "O 80%, Cr 20%", "motion": "bends CrO₄ groups"}, {"frequency_cm-1": 415, "symmetry": "B3u (∥ a)", "relative_intensity": 0, "raman_active": false, "kinetic_energy": "O 79%, Cr 21%", "motion": "bends CrO₄ groups"}, {"frequency_cm-1": 417, "symmetry": "Ag", "relative_intensity": null, "raman_active": true, "kinetic_energy": "O 83%, Cr 17%", "motion": "bends CrO₄ groups"}, {"frequency_cm-1": 419, "symmetry": "B3g", "relative_intensity": null, "raman_active": true, "kinetic_energy": "O 80%, Cr 20%", "motion": "bends CrO₄ groups"}, {"frequency_cm-1": 421, "symmetry": "B1u (∥ c)", "relative_intensity": 0, "raman_active": false, "kinetic_energy": "O 84%, Cr 16%", "motion": "bends CrO₄ groups"}, {"frequency_cm-1": 426, "symmetry": "Ag", "relative_intensity": null, "raman_active": true, "kinetic_energy": "O 80%, Cr 20%", "motion": "bends CrO₄ groups"}, {"frequency_cm-1": 429, "symmetry": "B3u (∥ a)", "relative_intensity": 4, "raman_active": false, "kinetic_energy": "O 78%, Cr 22%", "motion": "bends CrO₄ groups"}, {"frequency_cm-1": 444, "symmetry": "B2g", "relative_intensity": null, "raman_active": true, "kinetic_energy": "O 85%", "motion": "bends CrO₄ groups"}, {"frequency_cm-1": 888, "symmetry": "Au", "relative_intensity": null, "raman_active": false, "kinetic_energy": "O 66%, Cr 34%", "motion": "stretches Cr–O antisymmetrically"}, {"frequency_cm-1": 889, "symmetry": "B2u (∥ b)", "relative_intensity": 100, "raman_active": false, "kinetic_energy": "O 66%, Cr 34%", "motion": "stretches Cr–O antisymmetrically"}, {"frequency_cm-1": 904, "symmetry": "B1u (∥ c)", "relative_intensity": 59, "raman_active": false, "kinetic_energy": "O 78%, Cr 22%", "motion": "stretches Cr–O"}, {"frequency_cm-1": 906, "symmetry": "B1g", "relative_intensity": null, "raman_active": true, "kinetic_energy": "O 66%, Cr 34%", "motion": "stretches Cr–O antisymmetrically"}, {"frequency_cm-1": 911, "symmetry": "B3u (∥ a)", "relative_intensity": 6, "raman_active": false, "kinetic_energy": "O 92%", "motion": "stretches Cr–O"}, {"frequency_cm-1": 913, "symmetry": "B3g", "relative_intensity": null, "raman_active": true, "kinetic_energy": "O 66%, Cr 34%", "motion": "stretches Cr–O antisymmetrically"}, {"frequency_cm-1": 917, "symmetry": "B2g", "relative_intensity": null, "raman_active": true, "kinetic_energy": "O 98%", "motion": "stretches Cr–O symmetrically"}, {"frequency_cm-1": 917, "symmetry": "Ag", "relative_intensity": null, "raman_active": true, "kinetic_energy": "O 82%, Cr 18%", "motion": "stretches Cr–O"}, {"frequency_cm-1": 923, "symmetry": "Ag", "relative_intensity": null, "raman_active": true, "kinetic_energy": "O 80%, Cr 20%", "motion": "stretches Cr–O"}, {"frequency_cm-1": 930, "symmetry": "B1u (∥ c)", "relative_intensity": 39, "raman_active": false, "kinetic_energy": "O 88%", "motion": "stretches Cr–O"}, {"frequency_cm-1": 937, "symmetry": "Ag", "relative_intensity": null, "raman_active": true, "kinetic_energy": "O 71%, Cr 29%", "motion": "stretches Cr–O antisymmetrically"}, {"frequency_cm-1": 938, "symmetry": "B3u (∥ a)", "relative_intensity": 28, "raman_active": false, "kinetic_energy": "O 76%, Cr 24%", "motion": "stretches Cr–O antisymmetrically"}, {"frequency_cm-1": 945, "symmetry": "B2g", "relative_intensity": null, "raman_active": true, "kinetic_energy": "O 66%, Cr 34%", "motion": "stretches Cr–O antisymmetrically"}, {"frequency_cm-1": 956, "symmetry": "B3u (∥ a)", "relative_intensity": 60, "raman_active": false, "kinetic_energy": "O 67%, Cr 33%", "motion": "stretches Cr–O antisymmetrically"}, {"frequency_cm-1": 973, "symmetry": "B2g", "relative_intensity": null, "raman_active": true, "kinetic_energy": "O 69%, Cr 31%", "motion": "stretches Cr–O antisymmetrically"}, {"frequency_cm-1": 1005, "symmetry": "B1u (∥ c)", "relative_intensity": 0, "raman_active": false, "kinetic_energy": "O 67%, Cr 33%", "motion": "stretches Cr–O antisymmetrically"}]}}, "ground_state": {"method": "r²SCAN", "program": "dft", "energy_above_hull_meV_per_atom": 0, "magnetic_order": "none"}, "notes_on_the_results": {"notes": ["No line or strength counts as a value, since the structure is unstable.", "The Born charges, as means over directions and each element's atoms, are 2.94 for Ba, 3.04 for Cr and −1.49 for O. A line's dipole needn't follow from the mean Born charges, since their principal values run from −2.90 to −0.65 for O.", "An imaginary frequency means that in r²SCAN the crystal would distort along that vibration. Moving the atoms along the vibration at 35i cm⁻¹ would lower the space group to Pna2_1."]}, "run_times": {"this_property": ["r²SCAN DFPT Γ-point phonons, permittivity and Born charges with their ground state (24 atoms, 24 k-points, further k-points of its own for the field's response): 55 s on 16 vCPUs (AMD EPYC)."]}}